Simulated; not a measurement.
{"formula": "V5Mo6Al", "space_group": "Cmmm", "property": "plasma frequency and Fermi velocity", "method": {"name": "r²SCAN", "program": "The DFT code and BoltzTraP2 26.3.1", "known_error": "In our tests on 28 metals, its plasma frequencies missed the measured ones by 13% in the median and were mostly too high, most of all in the magnets Fe and FeSn, at 1.7 and 2.6 times the measured."}, "notes": ["BoltzTraP2 interpolated the bands from 3744 irreducible k-points. The sums over the Fermi surface are at 300 K, without spin–orbit coupling. The plasma frequency is Drude's, unscreened. All electrons are taken to have one mean free path λ, which isn't calculated. Correlations that make electrons heavier are left out.", "These are the figures of the magnetic order that is given, and can change much with that order.", "The remaining notes are on the crystal's structure and ground state.", "r²SCAN can give a metal moments that are too large, or that the real one lacks, and can choose the wrong order."], "structure": {"cell": {"a": 4.409, "b": 9.279, "c": 8.563}, "sites": [["V", "2a", 0, 0, 0], ["V", "4i", 0, 0.3375, 0], ["V", "4j", 0, 0.3245, 0.5], ["Mo", "4l", 0, 0.5, 0.2537], ["Mo", "8n", 0, 0.1673, 0.2443], ["Al", "2d", 0, 0, 0.5]], "relaxed_in": "r²SCAN", "starting_structure": "a calculated one from the Alexandria database"}, "values": {"plasma_frequency_eV": 3.66, "rms_fermi_velocity_1e5_m_per_s": 3.07, "resistivity_times_mean_free_path_1e-16_ohm_m2": 12.8, "lowest_plasma_frequency_eV": 3.0, "highest_plasma_frequency_eV": 4.21, "resistivity_times_mean_free_path_along_best_axis_1e-16_ohm_m2": 10.4, "resistivity_times_mean_free_path_along_worst_axis_1e-16_ohm_m2": 16.5, "spin_polarisation_of_current_percent": 3}, "ground_state": {"method": "r²SCAN", "program": "dft", "energy_above_hull_meV_per_atom": 80, "magnetic_order": "ferrimagnetic"}, "notes_on_the_results": {"notes": ["The plasma frequency is 4.21 eV along b, 3.68 along a and 3.00 along c, with a root mean square of 3.66.", "The resistivity times λ is 10.4 × 10⁻¹⁶ Ω m² along b, 12.9 along a and 16.5 along c, with a harmonic mean of 12.8.", "The mean plasma frequency is 2.62 eV for the majority spin and 2.56 eV for the minority spin, which add in squares. In these sums the two spins have 0.36 and 0.43 states per eV and atom, with root-mean-square velocities of 3.26 and 2.91 × 10⁵ m/s. With one relaxation time, the current's spin polarisation is 3%, in favour of the majority spin."]}, "run_times": {"this_property": ["r²SCAN single point with band energies, 17 runs (12 atoms, 540 k-points, spin-polarised): from 18 s (bands at 90 k-points) to 73 s (bands at 453 k-points) on 16 vCPUs, summing to 10 min.", "BoltzTraP2, band interpolation and Boltzmann transport, 4 runs (12 atoms): from 7 s (20 bands, 90 irreducible k-points) to 22 s (22 bands, 1,358 irreducible k-points) on 4 vCPUs (AMD EPYC), summing to 49 s.", "BoltzTraP2, band interpolation and Boltzmann transport (12 atoms, 22 bands, 3,744 irreducible k-points): 54 s on 32 vCPUs (AMD EPYC).", "Together these used 3.3 vCPU-hours."]}}